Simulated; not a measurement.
{"formula": "ScRuSn4", "space_group": "I4/mcm", "property": "optical response and colour of a metal", "method": {"name": "r²SCAN", "program": "dft", "known_error": "In our tests on 21 metals, its reflectance near 633 nm missed the measured one by 4 percentage points in the median, but by 19 to 28 in copper, TiN and AuAl₂, and in an earlier test by 38 in VN."}, "notes": ["The spectrum is that of independent particles, without local fields or spin–orbit coupling. The free electrons' damping isn't calculated, but taken as 0.1 eV. The transitions between bands are smeared by 0.1 eV, and their lifetimes, which would smooth peaks and dips, are left out.", "A reflectance is a flat surface's at normal incidence, and the colour is that of its mirror reflection in daylight. They and ε are means over polarisations. The film is free-standing and has that mean ε, and the sunlight is AM1.5G. The sphere is far smaller than the wavelength, and a value for a range is a mean over photon energy. The dip is the lowest clear local minimum from 390 to 750 nm, and its place is only rough.", "The lowest plasmon is taken as the first energy at which ε₁ rises through zero with an ε₂ under 2, or under 5 if that zero is sharp. The strongest peak of energy loss can lie far higher. Over 8 eV ε₁ often grazes zero, so the plasmon can be many eV wide, and another zero could have counted. Its energy hasn't been tested against measurement."], "values": {"unscreened_plasma_energy_of_free_electrons_eV": 2.46, "least_unscreened_plasma_energy_over_polarisations_eV": 2.29, "polarisation_of_plasmon_and_onset": "along c", "lowest_plasmon_eV": 15.32, "interband_onset_eV": null, "reflectance_percent": {"450 nm": 53, "550 nm": 54, "633 nm": 55, "650 nm": 55}, "permittivity_at_633_nm": {"ε1": 6.4, "ε2": 24}, "dip_in_reflectance": {"wavelength_nm": 410, "reflectance_percent": 50}, "interband_ε2": {"0.5 eV": 88, "0.75 eV": 38, "1 eV": 22, "1.25 eV": 25, "1.5 eV": 29, "2 eV": 24, "3 eV": 17, "5 eV": 12}, "colour_CIELAB": {"L*": 79, "a*": -1, "b*": 1, "C*": 2}, "sunlight_absorbed_by_an_opaque_piece_percent": 44, "daylight_through_a_10_nm_film_percent": 18, "width_of_hyperbolic_range_eV": 0.0, "absorption_of_a_small_sphere_in_water_um2_per_um3": {"400 to 700 nm": 11, "700 to 1350 nm": 4.2}, "mean_interband_ε2_from_800_to_2500_nm": 35}, "structure": {"cell": {"a": 6.674, "c": 11.968}, "sites": [["Sc", "4c", 0, 0, 0], ["Ru", "4a", 0, 0, 0.25], ["Sn", "16l", 0.1568, 0.6568, 0.1436]], "relaxed_in": "r²SCAN", "starting_structure": "a calculated one from the Alexandria database"}, "ground_state": {"method": "r²SCAN", "program": "dft", "energy_above_hull_meV_per_atom": 33, "magnetic_order": "none"}, "notes_on_the_results": {"notes": ["The free electrons' plasma energy is 2.46 eV (2.3 across c and 2.8 along c). The plasmon is given for light polarised along c, where the crystal conducts best. That polarisation's ε₁ first rises through zero at 0.36 eV, but with an ε₂ of 152 that is too damped to count as a plasmon. The lowest zero that is sharp, or has little loss, is the plasmon at 15.32 eV.", "Up to 8 eV, the mean ε₂ of the transitions between bands has a local peak of 29 at 1.5 eV. For light polarised along c, the ε₂ of the transitions between bands is already over 1 at 0.3 eV, the lowest energy that is looked at, so no onset is given. A clear window, in which it stays under 1 just above the plasmon, is looked for only where the plasmon lies under 5 eV.", "At 633 nm, by axis, ε is 13 + 23i across c and −6.7 + 25i along c. Depending on the polarisation, it reflects 51% across c and 63% along c, a contrast of 11 points by the unrounded values.", "The absorption of a small sphere of it in water has no strong, clear peak between 0.5 and 5 eV, but rises to 42 μm² per μm³ by 5 eV. The sphere's plasmon needs ε₁ near −3.5 and a small ε₂.", "From 1.48 eV to 2.98 eV, ε₁ is negative for one polarisation and positive for another, and that is the widest of several such stretches. But to count as hyperbolic it has to be larger in size than ε₂ in both, and no such range is 0.05 eV wide. Within that stretch it comes nearest at 2.04 eV, where ε is 13 + 25i across c and −6.7 + 22i along c."]}, "run_times": {"this_property": ["r²SCAN single point with independent-particle optics (12 atoms, 245 k-points, 181 bands, k·p interpolation between the k-points): 1.7 min on 4 vCPUs (AMD EPYC)."]}}